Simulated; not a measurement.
{"material": "rutile TiO₂ with 4 Ge for Ti in 8 formula units, with its cations in a quasi-random order, stress-free", "wanted": "its permittivity, soft modes and gap, as a capacitor's dielectric", "series": ["rutile TiO₂ with 4 M for Ti in 8 formula units, with its cations in a quasi-random order, stress-free: M changes", "rutile TiO₂ with n times 1 Ge for Ti, with its cations in a quasi-random order, stress-free: the share changes"], "method": "Plane-wave PAW DFT in VASP 6.6.1 (a patched build, r10), at 0 K and without spin, in a neutral periodic cell, Ti₄Ge₄O₁₆. It has a cutoff of 600 eV, mostly the GW potentials, a correction for Pulay stress, and 16 k-points, moved a quarter of a step off Γ. Its cations' order is the one in that cell whose pair correlations are nearest to a random alloy's. The learned potential PET-MAD searched for distortions from 34 shaken starts, and PBEsol relaxed its lowest minimum. As the cell repeats, its added Ge atoms form an endless network of sites under 4.7 Å apart. Each functional relaxed the atoms and the lattice itself, and went on downhill wherever a vibration at Γ was unstable, alone or with a strain, whose stiffness was taken from the learned potential. So only distortions with this cell's period were tried. Force constants are by central differences: along all 69 directions in PBEsol, and along the soft and polar ones (11 in r²SCAN+rVV10 and 9 in the LDA) in the others, with PBEsol's between the rest. Optical permittivities and Born charges are by perturbation theory, which VASP doesn't have for meta-GGAs. So each permittivity that is labelled r²SCAN+rVV10 has that functional's structure and forces, but PBEsol's optical part and Born charges on that structure. For fields of 1 MV/cm, the atoms are relaxed at fixed strain under the field's forces on their zero-field Born charges, with the symmetry that the field leaves. Gaps are on a finer mesh through Γ. A hybrid's is for the r²SCAN+rVV10 structure, as PBEsol's gap there plus the hybrid's change from it on a coarse mesh. The dielectric-dependent hybrid is PBE0 with its share of exact exchange set to 1 over PBEsol's mean optical permittivity there. In r²SCAN+rVV10 the force on an atom of Ge has a numerical ripple as it crosses the real-space grid. That was measured by sliding the whole crystal rigidly, at one k-point, and taken off the force constants, though some of it remains in the structure and in the values in a field. ", "definitions": "Permittivities are relative and at fixed strain, for one domain with classical ions at 0 K, and have no part from moving walls, hopping defects or carriers. a, b and c are the conventional axes of the ideal rutile structure, as this cell deforms them. Where it shears them, values along a, b and c are along the three perpendicular directions that lie nearest to them. A mean is a third of the trace. A numerical range is for every force constant being 0.1 eV/Å² stiffer or softer, and a permittivity is given as over a value where a direction that carries a dipole is too flat to resolve. The permittivity between two fields is the change in electric displacement over the change in field, each applied to the relaxed cell. An axis's soft mode is the lowest transverse vibration that gives at least a tenth of the ions' permittivity along it, or else the one that gives most. Where several give about a tenth, a slight change in the forces can change which that is. A negative frequency is an imaginary one. A polar distortion is one that allows a polarisation which the ions on their ideal sites wouldn't, and may be only a dopant's off-centring. Shifts are from the nearest ideal sites, less the anions' mean shift. Their polarisation has no part from the electrons, and includes that of the atoms that move around a dopant or vacancy, which isn't ferroelectricity. Space groups hold within 0.012 Å, and coordinations are Hoppe's effective ones. A cell's framework is the bonds of the cations on Ti's sites, up to 1.3 times each one's mean length. The cell counts as its phase while it keeps most of the ideal framework's bonds, gains few others, and keeps roughly its shape, so it may be tilted, distorted, or rebuilt around a dopant.", "known_errors": ["Against measurements, where the first method is judged by marks that were set beforehand. In these checks alone, a cell with any polar distortion counts as having a 1/ε of 0, since none of the measured crystals is ferroelectric.", "1/ε of rutile, anatase, SnO₂ and GeO₂ at room temperature, in r²SCAN+rVV10, PBEsol and the LDA: 7 values are off by a mean 27%, 31% and 21%, or with signs −23%, −31% and −19% (mark 20%). That misses.", "1/ε of rutile, titanates and BaZrO₃ under 50 K, in r²SCAN+rVV10, PBEsol and the LDA: 6 values are off by a mean 32%, 49% and 31%, or with signs −27%, −49% and −2.7% (mark 20%). That misses.", "1/ε between undoped oxides or their axes, in r²SCAN+rVV10, PBEsol and the LDA: 20 changes are off by 23%, 24% and 26% of their mean size (mark 50%); the sign is right in 20, 20 and 20 of 20 (mark 80%). That passes. Scored again afterwards, with each polar cell's own permittivity: 20 changes are off by 24%, 26% and 26% of their mean size; the sign is right in 20, 19 and 20 of 20.", "1/ε with doping or alloying, in rutile, perovskites and MgO, where Al in rutile has only a sign, in r²SCAN+rVV10, PBEsol and the LDA: 7 changes are off by 132%, 122% and 136% of their mean size (mark 50%); the sign is right in 8, 5 and 7 of 10 (mark 80%). That misses. Scored again afterwards, with each polar cell's own permittivity: 7 changes are off by 62%, 72% and 63% of their mean size; the sign is right in 8, 6 and 7 of 10.", "SrTiO₃'s permittivity between ±1 MV/cm at room temperature, from a fit that is probably extrapolated, and which of two directions in rutile a field lowers more, in r²SCAN+rVV10, PBEsol and the LDA: 1 value is off by 39%, 54% and 17%, or with signs 39%, 54% and 17% (mark 30%); the sign is right in 1, 1 and 1 of 1 (mark 100%). That misses.", "Undoped oxides' soft modes at room temperature, in r²SCAN+rVV10, PBEsol and the LDA: 11 values are off by a mean 17%, 27% and 15%, or with signs −14%, −27% and −9% (mark 15%). That misses.", "Undoped oxides' lattice constants at room temperature, in r²SCAN+rVV10, PBEsol and the LDA: 12 values are off by a mean 0.2%, 0.3% and 1.2%, or with signs −0.2%, −0.3% and −1.2% (mark 0.5%). That passes.", "Undoped oxides' optical permittivity, which for the first method is PBEsol's on its structure, in r²SCAN+rVV10, PBEsol and the LDA: 7 values are off by a mean 15%, 16% and 15%, or with signs 15%, 16% and 15% (mark 10%). That misses.", "Undoped oxides' gaps, mostly optical ones, in HSE06, the dielectric-dependent hybrid, r²SCAN+rVV10, PBEsol and the LDA: 18 values are off by a mean 8%, 6%, 29%, 42% and 40%, or with signs −2.6%, 3.0%, −29%, −42% and −40% (mark 10%); 11 changes are off by 38%, 20%, 38%, 48% and 43% of their mean size (mark 50%); the sign is right in 10, 11, 10, 9 and 10 of 11 (mark 80%). That passes.", "Undoped rutile TiO₂ is much too soft here. Its permittivity in r²SCAN+rVV10 is about 270 along a and 440 along c, against a measured 90 and 167 at room temperature, and 115 and 251 at 4 K (Samara and Peercy). So it probably turns polar too readily with strain or dopants. In PBEsol even the stress-free crystal distorts, by its vibration at (½, ½, ¼), which the real one doesn't.", "A ferroelectric cell's permittivity is that of one frozen domain. So a dopant or strain that makes it more polar can lower it here, and yet raise it at room temperature, by bringing the Curie point nearer. No such permittivity has a check against measurements.", "A finer k-mesh moved a soft mode's force constant by up to 0.1 eV/Å² in rutile, anatase and SrTiO₃, which is about 3% of a permittivity of 100, and 30% of one of 1,000. Equivalent axes can differ by as much. Four cases were repeated whole on finer meshes, which moved their gaps by under 1%.", "In the first 63 repeats in Quantum ESPRESSO, with other potentials, PBEsol's 1/ε differed by a median 3%. Soft crystals differed more: KTaO₃'s permittivity was about 330 here and 2,500 there, and BaO's 109 and 75.", "A doped cell is one arrangement, and not an average over them. So the arrangement, and the cell's shape, can decide the sign of a change, and of a trend with the share.", "The learned potential slightly favours polar forms. Of the first 135 cells that were searched again from another seed, two ended lower, by 1 and 4 meV per formula unit. "], "doubts": ["Some of these results are doubtful; see the notes after them."], "static_permittivity_along_a_b_c": {"r²SCAN+rVV10": [64.9, 64.9, 36.2], "PBEsol": [45.3, 45.3, 39.3], "LDA": [46.5, 46.5, 36.0]}, "mean_static_permittivity": {"r²SCAN+rVV10": 55.3, "PBEsol": 43.3, "LDA": 43.0}, "principal_static_permittivities": {"r²SCAN+rVV10": [36.1, 39.9, 90.0], "PBEsol": [38.8, 44.7, 46.2], "LDA": [35.9, 38.1, 54.9]}, "optical_permittivity_along_a_b_c": {"PBEsol on the r²SCAN+rVV10 structure": [5.7, 5.7, 6.64], "PBEsol": [5.64, 5.64, 6.64], "LDA": [5.64, 5.64, 6.58]}, "along b (the most polarisable axis in PBEsol)": {"static_permittivity's_numerical_range": {"r²SCAN+rVV10": [59.9, 71.9], "PBEsol": [44.2, 46.5], "LDA": [44.8, 48.4]}, "permittivity_between_fields_of_±1_MV_per_cm": {"r²SCAN+rVV10": 88.0, "PBEsol": 46.8, "LDA": 94.7}, "polarisation_gained_in_each_field_uC_per_cm2": {"r²SCAN+rVV10": [4.34, 11.06], "PBEsol": [3.75, 4.37], "LDA": [3.64, 12.96]}, "energy_stored_in_each_field_J_per_cm3": {"r²SCAN+rVV10": [2.05, 2.01], "PBEsol": [1.85, 2.29], "LDA": [1.77, 1.8]}}, "soft_mode_along_a_b_c_per_cm": {"r²SCAN+rVV10": [57, 57, 172], "PBEsol": [91, 91, 164], "LDA": [76, 76, 171]}, "its_share_of_the_ions'_permittivity": {"r²SCAN+rVV10": [0.48, 0.48, 0.16], "PBEsol": [0.14, 0.14, 0.18], "LDA": [0.27, 0.27, 0.15]}, "the_cell's_lowest_and_highest_optical_vibration_per_cm": {"PBEsol": [91, 808]}, "gap_eV": {"r²SCAN+rVV10": 1.96, "PBEsol": 1.54, "LDA": 1.49, "HSE06": 3.25, "dielectric-dependent hybrid": 3.16}, "dielectric-dependent_hybrid's_share_of_exact_exchange": 0.166, "space_group": {"r²SCAN+rVV10": "Cm, with a polar distortion", "PBEsol": "Cm, with a polar distortion", "LDA": "Cm, with a polar distortion"}, "a_b_c_A": {"r²SCAN+rVV10": [4.498, 4.498, 2.918], "PBEsol": [4.515, 4.515, 2.918], "LDA": [4.472, 4.472, 2.899]}, "angles_deg": {"r²SCAN+rVV10": [90.0, 90.0, 90.2], "PBEsol": [90.0, 90.0, 90.2], "LDA": [90.0, 90.0, 90.2]}, "volume_per_formula_unit_A3": {"r²SCAN+rVV10": 29.52, "PBEsol": 29.74, "LDA": 28.99}, "mean_polar_shift_of_Ti_along_a_b_c_A": {"r²SCAN+rVV10": [-0.019, 0.019, 0.002], "PBEsol": [-0.034, 0.034, 0.003], "LDA": [-0.027, 0.027, 0.002]}, "polarisation_of_the_ions'_shifts_by_formal_charges_uC_per_cm2": {"r²SCAN+rVV10": 3.3, "PBEsol": 5.8, "LDA": 4.6}, "saddles_that_it_left": {"PBEsol": ["Imm2, with a vibration of 70i per cm, for a gain of 0.80 meV per formula unit"]}, "what_explains_them_in_r²SCAN+rVV10": {"by_element": {"Ti": {"mean_bond_A": 1.944, "shortest_bond_A": 1.912, "coordination": 6.0, "largest_shift_A": 0.08, "mean_PBEsol_born_charge_along_a_b_c_e": [5.64, 5.64, 6.91]}, "Ge": {"mean_bond_A": 1.9, "shortest_bond_A": 1.88, "coordination": 6.0, "largest_shift_A": 0.04, "mean_PBEsol_born_charge_along_a_b_c_e": [4.6, 4.6, 4.9]}, "O": {"largest_shift_A": 0.07, "mean_PBEsol_born_charge_along_a_b_c_e": [-2.56, -2.56, -2.95]}}, "framework's_bonds": {"ideal": 48, "lost": 0, "new": 0}, "valence_edge": {"over_the_mean_potential_at_the_oxygen_cores_eV": 123.01, "elements'_shares": {"O": 0.99}}, "conduction_edge": {"over_the_mean_potential_at_the_oxygen_cores_eV": 124.96, "elements'_shares": {"Ti": 0.81, "Ge": 0.1, "O": 0.08}}}, "changes": {"from": "rutile TiO₂, stress-free", "1000 over the mean static permittivity": {"r²SCAN+rVV10": 15.0, "PBEsol": 21.0, "LDA": 19.2, "methods_agree_on_the_sign": "yes"}, "the permittivity between fields of ±1 MV/cm along the most polarisable axis": {"r²SCAN+rVV10": -216.0, "PBEsol": -368.2, "LDA": -177.3, "methods_agree_on_the_sign": "yes"}, "the gap, in eV": {"r²SCAN+rVV10": -0.25, "PBEsol": -0.33, "LDA": -0.35, "HSE06": -0.15, "dielectric-dependent hybrid": 0.16, "methods_agree_on_the_sign": "no"}}, "r²SCAN+rVV10_structure": {"cell_A": [[4.49, 4.49, 0.0], [4.507, -4.507, 0.0], [-4.499, 0.008, -5.835]], "fractional_positions": {"Ti": "0.3744 0.8677 0.7488; 0.1252 0.6268 0.2503; 0.8749 0.3774 0.7499; 0.4997 0.4882 0.9994", "Ge": "0.2465 0.2474 0.4931; 0.6265 0.1223 0.2530; 0.0011 0.0028 0.0022; 0.7521 0.7552 0.5042", "O": "0.3687 0.1768 0.7374; 0.3691 0.5615 0.7381; 0.0494 0.7514 0.5011; 0.4517 0.7514 0.5011; 0.1238 0.3172 0.2476; 0.1235 0.9326 0.2469; 0.1953 0.5002 0.9989; 0.8774 0.0693 0.7548; 0.8771 0.6886 0.7543; 0.5499 0.2476 0.4946; 0.9447 0.2476 0.4946; 0.6296 0.4325 0.2593; 0.3087 0.0053 0.0076; 0.6988 0.0053 0.0076; 0.6282 0.8245 0.2565; 0.8037 0.5002 0.9989"}}, "notes_on_the_results": {"doubts": ["In r²SCAN+rVV10 and the LDA a field of 1 MV/cm seems to switch the cell to another polarisation or form, which may even lie slightly lower, so the permittivity between the fields includes that jump, and may not be reversible.", "In r²SCAN+rVV10, PBEsol and the LDA the cell is polar, so its permittivity may be a frozen ferroelectric's, and far from that at room temperature."]}, "run_times": ["a search with the learned potential PET-MAD, 6 runs (24 atoms): 44 to 80 s each on 16 vCPUs (AMD EPYC, Intel Xeon).", "PBEsol relaxation in VASP, 15 runs (24 atoms): 50 to 577 s each on 16 vCPUs (AMD EPYC, Intel Xeon).", "PBEsol forces on displaced atoms in VASP, 24 runs (24 atoms): 512 to 1,328 s each on 16 vCPUs (AMD EPYC, Intel Xeon).", "r²SCAN+rVV10 relaxation in VASP, 9 runs (24 atoms): 345 to 1,492 s each on 16 vCPUs (AMD EPYC, Intel Xeon).", "PBEsol permittivity and Born charges by perturbation theory in VASP, 5 runs (24 atoms): 786 to 1,523 s each on 16 vCPUs (AMD EPYC, Intel Xeon).", "r²SCAN+rVV10 forces on displaced atoms in VASP, 14 runs (24 atoms): 428 to 1,113 s each on 16 vCPUs (AMD EPYC, Intel Xeon).", "r²SCAN+rVV10 forces on a crystal that slides across the grid in VASP, 6 runs (24 atoms): 154 to 955 s each on 16 vCPUs (Intel Xeon).", "r²SCAN+rVV10 relaxation under constant forces in VASP, 4 runs (24 atoms): 1,240 to 1,359 s each on 16 vCPUs (AMD EPYC, Intel Xeon).", "r²SCAN+rVV10 levels on a fine mesh in VASP (24 atoms): 461 s on 16 vCPUs (AMD EPYC).", "PBEsol relaxation under constant forces in VASP, 2 runs (24 atoms): 296 to 415 s each on 16 vCPUs (AMD EPYC).", "PBEsol levels on a fine mesh in VASP, 7 runs (24 atoms): 126 to 439 s each on 16 vCPUs (AMD EPYC, Intel Xeon).", "LDA relaxation in VASP, 6 runs (24 atoms): 59 to 877 s each on 16 vCPUs (AMD EPYC).", "LDA forces on displaced atoms in VASP, 4 runs (24 atoms): 286 to 860 s each on 16 vCPUs (AMD EPYC, Intel Xeon).", "LDA permittivity and Born charges by perturbation theory in VASP (24 atoms): 955 s on 16 vCPUs (Intel Xeon).", "LDA relaxation under constant forces in VASP, 2 runs (24 atoms): 354 to 546 s each on 16 vCPUs (AMD EPYC, Intel Xeon).", "LDA levels on a fine mesh in VASP (24 atoms): 236 s on 16 vCPUs (AMD EPYC).", "HSE06 single point in VASP, 6 runs (24 atoms): 519 to 825 s each on 32 vCPUs (AMD EPYC, Intel Xeon).", "dielectric-dependent hybrid single point in VASP (24 atoms): 6,554 s on 32 vCPUs (Intel Xeon)."]}